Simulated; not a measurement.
{"formula": "Rb2Na2ThTe4", "space_group": "C2/m", "property": "effective masses", "method": {"name": "r²SCAN+rVV10 without spin–orbit coupling or phonons, as the bare bands' conductivity masses, averaged over each edge's carriers at 300 K", "program": "The DFT code and BoltzTraP2 26.3.1", "known_error": "We have no test on the bands of thorium, whose masses depend strongly on the functional."}, "notes": ["A carrier's mass is the harmonic mean over directions.", "The distance to the next band is the least at one k-point, among the states within 0.1 eV of the edge.", "Values are capped at 50 mₑ. A heavier mass is only rough, and the interpolation's noise can make it far too light.", "In reality an actinide's 5f bands are much changed by spin–orbit coupling and by correlation, which are left out, so the figures for any edge that is made of them are only a rough guide.", "The remaining notes are on the crystal's structure and ground state.", "The gap in r²SCAN+rVV10 is typically 20 to 30% too narrow, by our tests.", "With spin–orbit coupling a gap in r²SCAN+rVV10 is usually too narrow, so it needn't be nearer the real one than the gap without."], "values": {"electron_mass_mₑ": 0.79, "electron_masses_by_direction_mₑ": {"along b": 0.44, "along c": 0.66, "normal to the bc plane": "over 50"}, "electron_density_of_states_mass_mₑ": 1.6, "effective_density_of_conduction_states_at_300_K_per_cm3": 4.9e+19, "conduction_bottom_at": "Γ", "distance_to_the_next_conduction_band_eV": 0.73, "hole_mass_mₑ": 1.2, "hole_masses_by_direction_mₑ": {"along b": 0.5, "at 9° from a": 3.1, "at 9° from the normal to the ab plane": 13}, "hole_density_of_states_mass_mₑ": 2.3, "effective_density_of_valence_states_at_300_K_per_cm3": 8.9e+19, "valence_top_at": "Γ", "distance_to_the_next_valence_band_eV": 0.05}, "structure": {"cell": {"a": 17.477, "b": 4.735, "c": 8.669, "beta": 111.36}, "sites": [["Rb", "4i", 0.1365, 0, 0.5634], ["Na", "4i", 0.3182, 0, 0.0208], ["Th", "2a", 0, 0, 0], ["Te", "4i", 0.1919, 0, 0.1941], ["Te", "4i", 0.4938, 0, 0.2429]], "relaxed_in": "r²SCAN+rVV10", "starting_structure": "a calculated one from the Alexandria database"}, "ground_state": {"method": "r²SCAN+rVV10", "program": "dft", "energy_above_hull_meV_per_atom": 38, "magnetic_order": "none"}, "notes_on_the_results": {"notes": ["Electrons, whose edge lies at Γ: 0.44 mₑ along b, 0.66 along c and 88 normal to the bc plane, with a harmonic mean of 0.79. Their density-of-states mass, with all bands and valleys, is 1.57 mₑ. At the edge's own wavevector, the next band lies 0.84 eV higher. Among the states within 0.1 eV of the edge, that vertical distance falls to about 0.73 eV."]}, "run_times": {"this_property": ["r²SCAN+rVV10 single point with band energies, 5 runs (9 atoms, 36 k-points): from 7 s (bands at 50 k-points) to 22 s (bands at 246 k-points) on 16 vCPUs (Intel Xeon), summing to 71 s.", "r²SCAN+rVV10 single point with band energies (9 atoms, 36 k-points, bands at 7 k-points): 14 s on 4 vCPUs (Intel Xeon).", "BoltzTraP2, band interpolation and Boltzmann transport (9 atoms, 6 bands, 531 irreducible k-points): 19 s on 4 vCPUs (Intel Xeon).", "Together these used 21 vCPU-minutes."]}}